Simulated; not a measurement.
{"case": "S in place of Si at the interface of C54-TiSi₂(010) on Si(001)", "method": "The results below are calculated by density functional theory, and not measured. Each follows the name of its functional. The learned potential PET-MAD relaxed 284 starting structures. From its lowest, undistorted sites and displacements of the best, r²SCAN in our DFT code (PAW, 500 eV, Gaussian smearing of 0.1 eV) relaxed 30 to 0.02 eV/Å on a shifted 3×3 k-mesh, and gave the listed sites' values on 5×5. The slab has a dipole correction. Its two ends are held, at the distance that PET-MAD's relaxation or else the clean cell gave, unless r²SCAN's stress across it was over 0.3 GPa and so reset that. HSE06, also in our DFT code, ran on the whole cell at r²SCAN's structures. Its value is its difference from r²SCAN on 3×3, added to r²SCAN's. Taking that on 2×2 instead moves the energies and shifts that are given by up to 0.03 eV. For 5 of HSE06's sites our DFT code warned that a state with a gap or unpaired electrons might lie lower, which wasn't pursued. Band edges are the bulk crystal's in the same functional, placed in the cell by the potential at its atoms. For the lower density, only each region's lowest site, and any undistorted rival of a distorted one, were relaxed again by r²SCAN in a wider cell, with spin where they had it and values on 3×3. The meshes leave a change of under about 0.03 eV between the densities unresolved. A site has spin only where a moment is given. Nothing has spin–orbit coupling.", "check_against_measurements": "This method failed its check against measurements: r²SCAN missed 14 segregation and partition energies at silicides and germanides by 0.46 eV (root mean square), against 0.28 eV for guessing zero, though nearly all of those rest on one study each and about half weren't at equilibrium. Its shifts at the lowest site missed 22 measured changes in the effective barrier, mostly at unknown densities of dopant, by 0.26 eV, against 0.29 eV for guessing no change, and had the right sign for only 11 of the 15 that were 0.1 eV or more. No measurement tested the segregation energy from the semiconductor's interior, which site is lowest, the barriers themselves, or any value in HSE06 or at the lower density.", "numerical_checks": "In 24 cases at contacts, r²SCAN single points in VASP came within 0.08 eV of our DFT code's for one segregation energy each and any shift, and a finer k-mesh moved those by up to 0.04 eV. A longer search found no lower site for that energy but for a form of Se in Si that only a dense sheet can take. A slab thinner by a fifth moved four dopants' energies at one contact by up to 0.07 eV from the semiconductor's interior and 0.13 eV from the metal's.", "limits": "This is one ordered interface at 0 K, with one dopant atom in each cell. It has no steps, dislocations, vacancies, clusters or second phases, which can dominate a real sample, and nothing tests whether so much of the dopant would dissolve.", "interface": "Calculated figures here are r²SCAN's, unless another method is named. C54-TiSi₂ (space group Fddd, with a = 8.23, b = 4.78 and c = 8.52 Å before straining) is laid with its (010) face on Si(001), and its [1 0 0] direction along the semiconductor's [3 1 0]. The semiconductor has r²SCAN's own lattice, and the contact is strained to fit it, by +4.6% along that direction and +1.0% across it. That leaves it under a mean tension of 5.6 GPa, which a relaxed film lacks. That stress lowers a dopant's energy inside the contact by about 0.17 eV for each 5 Å³ that it adds, and does the opposite for one that shrinks the crystal. This orientation was picked because it fits a small cell, and needn't be the one in which a real film grows. The Si ends in a plane of 5 Si, with 1 bond between those atoms. The next plane has 1 Ti, and the one over it 4 Si and 2 Ti. The bonds from the semiconductor to the contact, up to 1.2 times the sum of the covalent radii, are 18 Si–Ti of 2.52 to 3.15 Å and 6 Si–Si of 2.41 to 2.45 Å. The slab has 29 Å of the semiconductor under 17 Å of the contact. The contact's far face is held on the strained crystal's sites, and is bare. The clean slab is calculated without spin, though r²SCAN would give that face moments of up to 0.5 μB an atom. Hydrogen closes every bond of the semiconductor's far face. The learned potential PET-MAD searched over where each crystal ends and how the two lie, with single atoms of Ti and Si added or removed, and r²SCAN relaxed 10 of its lowest structures. The lowest of those was taken. Short anneals with that potential then found no lower arrangement of the same atoms. The search may have missed a lower structure, and kept only abrupt ones, so any mixing or further reaction of the two crystals is left out. The structure wasn't compared with a measured one.", "definitions": "The segregation energy is that of the cell with S on the lowest site found at the interface, less that with it on the lowest found in one side's interior, both in place of Si. It is negative where the dopant prefers the interface, which reaches from about 3.4 Å under the boundary to 4.2 Å over it. The boundary is the height at which Si, below, meets C54-TiSi₂. The energies in sites count from that lowest site at the interface. Every cell is neutral and has one dopant, so in an interior too the dopants form a sheet. Its carriers can pass to the other side, 1 to 2 nm away, so that reference isn't a bulk crystal's at a set Fermi level. The shift is the doped cell's barrier for electrons less the clean cell's, from the electrostatic potential at the deep atoms of each side, so that it includes any band bending in the first 1 to 2 nm. The barrier for holes changes by as much the other way. A barrier lies between the Fermi level and a band edge of bulk Si, and is negative where the Fermi level is in that band. S was also tried in place of Ti or as an interstitial, with DFT only where the potential put that near the lowest. Sites that replace different atoms are compared at the chemical potentials that the crystals Si and TiSi₂ set.", "warnings": ["In r²SCAN the fit leaves C54-TiSi₂ under a mean tension of 5.6 GPa, which can move a misfitting dopant's energy there by tenths of an eV from a relaxed film's."], "dopant_density_in_1e14_per_cm2": 1.35, "segregation_energy_eV": {"from the interior of Si": {"r2SCAN": -2.59, "HSE06": -2.77}, "from the interior of C54-TiSi₂": {"r2SCAN": -0.79, "HSE06": -0.9}}, "electron_barrier_shift_eV": {"r2SCAN": -0.06, "HSE06": -0.08}, "lowest_site_at_the_interface": {"relaxed_in": "r2SCAN", "place": "the first atomic layer of Si", "sort": "in place of Si", "height_over_the_boundary_A": 0.0, "neighbours": "1 Si at 2.20 Å and 3 Ti at 2.43 to 2.68 Å", "replaces_atom": 120, "moved_off_that_site_A": 0.6, "largest_move_of_another_atom_A": 0.6}, "partition_energy_eV": {"inside C54-TiSi₂ less inside Si": {"r2SCAN": -1.8, "HSE06": -1.88}}, "barriers_eV": {"r2SCAN": {"clean": {"for electrons": 0.27, "for holes": 0.51}, "doped": {"for electrons": 0.21, "for holes": 0.57}}, "HSE06": {"clean": {"for electrons": 0.38, "for holes": 0.77}, "doped": {"for electrons": 0.3, "for holes": 0.85}}}, "at_a_lower_density_in_r2SCAN": {"dopant_density_in_1e14_per_cm2": 0.67, "segregation_energy_eV": {"from the interior of Si": -2.61, "from the interior of C54-TiSi₂": -0.82}, "electron_barrier_shift_eV": -0.01, "neighbours_at_the_interface": "1 Si at 2.25 Å and 3 Ti at 2.40 to 2.72 Å"}, "sites": [{"relaxed_in": "r2SCAN", "place": "the interior of Si", "sort": "in place of Si", "height_over_the_boundary_A": -15.0, "neighbours": "4 Si at 2.45 to 2.47 Å", "replaces_atom": 53, "counts_as_the_interface": false, "energy_eV": {"r2SCAN": 2.59, "HSE06": 2.77}, "raises_the_upper_ends_levels_against_the_lowers_by_eV": {"r2SCAN": 0.26}}, {"relaxed_in": "r2SCAN", "place": "the interior of Si", "sort": "as an interstitial", "height_over_the_boundary_A": -14.3, "neighbours": "2 Si at 2.10 Å", "largest_move_of_another_atom_A": 0.6, "counts_as_the_interface": false, "energy_eV": {"r2SCAN": 2.71}}, {"relaxed_in": "r2SCAN", "place": "the seventh atomic layer of Si", "sort": "in place of Si", "height_over_the_boundary_A": -8.2, "neighbours": "4 Si at 2.42 to 2.48 Å", "replaces_atom": 67, "counts_as_the_interface": false, "energy_eV": {"r2SCAN": 2.54}, "raises_the_upper_ends_levels_against_the_lowers_by_eV": {"r2SCAN": 0.24}}, {"relaxed_in": "r2SCAN", "place": "the third atomic layer of Si", "sort": "in place of Si", "height_over_the_boundary_A": -2.9, "neighbours": "2 Si at 2.24 Å and 1 Ti at 2.74 Å", "replaces_atom": 108, "largest_move_of_another_atom_A": 1.0, "counts_as_the_interface": true, "energy_eV": {"r2SCAN": 0.53, "HSE06": 0.45}, "electron_barrier_shift_eV": {"r2SCAN": -0.17, "HSE06": -0.2}}, {"relaxed_in": "r2SCAN", "place": "the first atomic layer of Si", "sort": "in place of Si", "height_over_the_boundary_A": 0.0, "neighbours": "1 Si at 2.20 Å and 3 Ti at 2.43 to 2.68 Å", "replaces_atom": 120, "moved_off_that_site_A": 0.6, "largest_move_of_another_atom_A": 0.6, "counts_as_the_interface": true, "energy_eV": {"r2SCAN": 0.0, "HSE06": 0.0}, "electron_barrier_shift_eV": {"r2SCAN": -0.06, "HSE06": -0.08}}, {"relaxed_in": "r2SCAN", "place": "the second atomic layer of C54-TiSi₂", "sort": "in place of Si", "height_over_the_boundary_A": 1.1, "neighbours": "1 Si at 2.25 Å and 3 Ti at 2.40 to 2.72 Å", "replaces_atom": 139, "counts_as_the_interface": true, "energy_eV": {"r2SCAN": 0.05, "HSE06": 0.09}, "electron_barrier_shift_eV": {"r2SCAN": -0.03, "HSE06": -0.02}}, {"relaxed_in": "r2SCAN", "place": "the third atomic layer of C54-TiSi₂", "sort": "in place of Si", "height_over_the_boundary_A": 2.5, "neighbours": "4 Ti at 2.43 to 2.67 Å", "replaces_atom": 141, "counts_as_the_interface": true, "energy_eV": {"r2SCAN": 0.58}, "electron_barrier_shift_eV": {"r2SCAN": 0.01}}, {"relaxed_in": "r2SCAN", "place": "the interior of C54-TiSi₂", "sort": "in place of Si", "height_over_the_boundary_A": 7.2, "neighbours": "5 Ti at 2.50 to 2.95 Å and 3 Si at 2.58 to 2.78 Å", "replaces_atom": 180, "counts_as_the_interface": false, "energy_eV": {"r2SCAN": 0.88}}, {"relaxed_in": "r2SCAN", "place": "the interior of C54-TiSi₂", "sort": "in place of Si", "height_over_the_boundary_A": 9.6, "neighbours": "5 Ti at 2.50 to 2.90 Å and 3 Si at 2.65 to 2.84 Å", "replaces_atom": 159, "counts_as_the_interface": false, "energy_eV": {"r2SCAN": 0.79, "HSE06": 0.9}}], "change_in_an_electrons_potential_energy": {"about": "In r²SCAN, with the dopant on that lowest site: the median over the other atoms in slices of 4 Å, against the deep atoms of Si.", "height_over_the_boundary_A": [-29, -26, -22, -18, -14, -10, -6, -2, 2, 6, 10, 14, 17], "eV": [0.0, 0.0, 0.0, 0.0, 0.0, 0.0, 0.0, 0.06, 0.02, 0.04, 0.06, 0.07, 0.06]}, "structures": {"about": "Cartesian positions in Å, both relaxed in r²SCAN. The doped one has the lowest site at the interface, and began from PET-MAD's relaxed structure. Atoms count from 1.", "cell": [[3.8496, 7.6993, 0.0], [-7.6993, 3.8496, 0.0], [0.0, 0.0, 59.586]], "boundary_z": 36.43, "held_atoms": [1, 2, 9, 10, 17, 18, 25, 26, 33, 34, 41, 42, 43, 44, 45, 46, 47, 48, 49, 50, 173, 174, 175, 176, 177, 178, 200, 201, 202, 203, 204, 205], "clean": ["Si -3.531 3.839 7.873", "Si -3.879 5.763 9.159", "Si -1.948 1.913 10.519", "Si -1.911 3.838 11.879", "Si -3.836 11.537 13.239", "Si 0.011 1.913 14.600", "Si -1.914 9.612 15.961", "Si -5.763 3.837 17.322", "Si -3.531 7.689 7.875", "Si -3.879 9.614 9.160", "Si -1.949 5.763 10.519", "Si -1.911 7.688 11.878", "Si 0.014 3.838 13.239", "Si 0.011 5.762 14.600", "Si -5.763 5.762 15.961", "Si -5.763 7.687 17.322", "Si -7.380 3.839 7.875", "Si -0.028 1.913 9.161", "Si -1.948 9.613 10.519", "Si -5.760 3.838 11.879", "Si 0.014 7.687 13.239", "Si 0.011 9.612 14.600", "Si 1.936 5.762 15.961", "Si 1.936 7.686 17.322", "Si 0.321 3.838 7.875", "Si -0.029 5.763 9.159", "Si -5.798 5.763 10.520", "Si -5.761 7.688 11.879", "Si -3.836 3.838 13.240", "Si -3.839 5.763 14.600", "Si -1.914 1.912 15.961", "Si -1.913 3.837 17.321", "Si 0.317 7.688 7.872", "Si -0.027 9.613 9.159", "Si 1.900 5.764 10.519", "Si 1.938 7.688 11.879", "Si -3.836 7.688 13.239", "Si -3.838 9.612 14.600", "Si -1.914 5.762 15.961", "Si -1.913 7.687 17.322", "H -2.058 3.840 7.670", "H -4.098 3.837 6.500", "H -4.095 7.688 6.501", "H -2.058 7.689 7.674", "H -5.907 3.838 7.671", "H 3.602 7.690 6.502", "H -0.246 3.837 6.502", "H 1.794 3.838 7.672", "H 1.790 7.686 7.668", "H -0.251 7.690 6.500", "Si 0.012 7.686 18.684", "Si 0.012 9.612 20.044", "Si 1.936 5.760 21.405", "Si 1.936 7.684 22.766", "Si -3.835 7.686 24.127", "Si -3.837 9.610 25.489", "Si -1.905 5.751 26.850", "Si -1.908 7.671 28.208", "Si 0.021 3.839 29.586", "Si -3.837 3.837 18.683", "Si -3.837 5.761 20.044", "Si -1.913 1.911 21.406", "Si -1.912 3.836 22.767", "Si -3.840 11.534 24.127", "Si 0.008 1.909 25.487", "Si -1.916 9.605 26.854", "Si -5.755 3.841 28.201", "Si 0.012 7.683 29.579", "Si -3.838 7.686 18.683", "Si -3.838 9.611 20.044", "Si -1.913 5.761 21.406", "Si -1.911 7.687 22.766", "Si 0.015 3.834 24.127", "Si 0.018 5.758 25.489", "Si -5.761 5.760 26.838", "Si -5.768 7.680 28.202", "Si -3.844 3.828 29.583", "Si -3.838 11.536 18.683", "Si 0.012 1.912 20.044", "Si -1.912 9.611 21.405", "Si -5.764 3.837 22.766", "Si 0.012 7.685 24.130", "Si 0.008 9.612 25.489", "Si 1.941 5.765 26.854", "Si 1.934 7.698 28.210", "Si -3.843 7.651 29.551", "Si 0.011 3.836 18.683", "Si 0.012 5.761 20.044", "Si -5.762 5.761 21.404", "Si -5.760 7.684 22.766", "Si -3.839 3.836 24.126", "Si -3.831 5.761 25.487", "Si -1.919 1.918 26.850", "Si -1.911 3.834 28.227", "Si -7.679 3.871 29.552", "Si 0.011 5.763 30.950", "Si -5.757 5.755 32.384", "Si -5.655 7.774 33.661", "Si -3.944 3.662 35.020", "Si -4.582 5.644 36.228", "Si 0.014 9.603 30.949", "Si 1.999 5.780 32.226", "Si 2.007 7.657 33.621", "Si -3.801 7.712 35.158", "Si -3.839 9.612 36.748", "Si -3.857 5.744 30.957", "Si -1.898 1.907 32.310", "Si -1.922 3.835 33.662", "Si 3.833 7.658 35.160", "Si 0.685 2.072 36.230", "Si -3.834 9.611 30.833", "Si -1.931 5.760 32.307", "Si -1.978 7.708 33.617", "Si 0.112 4.029 34.951", "Si -0.353 5.997 36.362", "Si 0.034 1.926 30.965", "Si -1.970 9.592 32.232", "Si -5.851 3.742 33.677", "Si 0.014 7.683 34.804", "Si 0.394 9.356 36.374", "Ti -2.752 6.849 37.665", "Ti -5.762 5.777 38.760", "Si 1.625 6.012 37.725", "Si -0.051 3.373 38.125", "Si -2.544 2.439 38.929", "Si -1.269 5.300 38.936", "Ti -4.808 2.893 40.024", "Ti -3.836 9.631 41.186", "Si -0.351 2.052 40.127", "Si 2.253 7.442 40.070", "Si -0.561 6.504 41.273", "Si 0.587 8.920 41.274", "Ti -2.869 6.760 42.425", "Si 1.619 6.043 42.448", "Si 0.325 3.584 42.434", "Ti -1.080 0.867 37.678", "Ti 0.019 7.718 38.804", "Si -3.754 4.366 38.090", "Si -1.603 9.394 37.723", "Si -4.512 8.205 38.916", "Si -3.165 11.054 38.918", "Ti 0.992 4.835 40.039", "Ti -1.911 3.861 41.201", "Si -2.228 7.977 40.060", "Si -3.476 5.657 40.122", "Si -6.337 4.548 41.267", "Si -5.185 7.016 41.266", "Ti -0.953 0.960 42.428", "Si -4.145 4.136 42.434", "Si -1.593 9.377 42.445", "Ti -1.884 3.823 36.472", "Ti -5.761 5.784 43.600", "Si -2.524 2.618 43.611", "Si -1.297 5.104 43.611", "Ti -4.798 2.901 44.789", "Ti -3.836 9.634 45.983", "Si -0.323 2.212 44.799", "Si 2.271 7.431 44.808", "Si -0.603 6.457 45.992", "Si 0.631 8.962 45.993", "Ti -2.872 6.744 47.177", "Ti -5.760 5.784 48.353", "Si 1.600 6.068 47.183", "Si 0.354 3.576 47.178", "Si -2.526 2.635 48.361", "Si -1.295 5.084 48.361", "Ti -4.799 2.898 49.555", "Ti -3.835 9.633 50.735", "Si -0.326 2.189 49.562", "Si 2.277 7.450 49.563", "Si -0.602 6.476 50.767", "Si 0.631 8.942 50.768", "Ti -2.873 6.745 51.897", "Ti -5.760 5.783 53.086", "Si 1.596 6.060 51.897", "Si 0.357 3.582 51.898", "Si -2.529 2.619 53.086", "Si -1.290 5.097 53.085", "Ti 0.013 7.712 43.602", "Si -4.449 8.388 43.618", "Si -3.224 10.879 43.618", "Ti 0.976 4.818 44.790", "Ti -1.911 3.860 45.987", "Si -2.244 7.988 44.808", "Si -3.498 5.507 44.798", "Si -6.380 4.536 45.990", "Si -5.141 7.033 45.989", "Ti -0.950 0.975 47.177", "Ti 0.014 7.709 48.352", "Si -4.176 4.143 47.178", "Si -1.573 9.350 47.183", "Si -4.449 8.405 48.363", "Si -3.222 10.862 48.363", "Ti 0.977 4.819 49.555", "Ti -1.911 3.859 50.736", "Si -2.249 7.967 49.563", "Si -3.495 5.529 49.562", "Si -6.375 4.555 50.769", "Si -5.145 7.012 50.770", "Ti -0.948 0.971 51.897", "Ti 0.014 7.708 53.086", "Si -4.179 4.135 51.897", "Si -1.568 9.356 51.898", "Si -4.454 8.393 53.086", "Si -3.215 10.872 53.085"], "doped": ["Si -3.531 3.839 7.876", "Si -3.879 5.763 9.162", "Si -1.950 1.936 10.523", "Si -1.920 3.867 11.883", "Si -3.846 11.584 13.244", "Si -0.005 1.966 14.606", "Si -1.931 9.683 15.968", "Si -5.786 3.915 17.330", "Si -3.531 7.689 7.878", "Si -3.879 9.614 9.163", "Si -1.951 5.785 10.522", "Si -1.920 7.716 11.882", "Si 0.003 3.885 13.244", "Si -0.005 5.815 14.606", "Si -5.781 5.833 15.967", "Si -5.786 7.764 17.329", "Si -7.380 3.839 7.878", "Si -0.028 1.913 9.164", "Si -1.950 9.635 10.522", "Si -5.769 3.866 11.883", "Si 0.003 7.734 13.244", "Si -0.005 9.665 14.606", "Si 1.918 5.834 15.967", "Si 1.913 7.764 17.329", "Si 0.321 3.838 7.878", "Si -0.029 5.763 9.162", "Si -5.800 5.785 10.524", "Si -5.770 7.717 11.883", "Si -3.846 3.884 13.245", "Si -3.854 5.815 14.606", "Si -1.931 1.984 15.967", "Si -1.936 3.915 17.329", "Si 0.317 7.688 7.875", "Si -0.027 9.613 9.162", "Si 1.898 5.786 10.523", "Si 1.930 7.716 11.884", "Si -3.846 7.734 13.244", "Si -3.854 9.665 14.606", "Si -1.931 5.834 15.967", "Si -1.936 7.764 17.330", "H -2.058 3.840 7.673", "H -4.098 3.837 6.503", "H -4.095 7.688 6.504", "H -2.058 7.689 7.677", "H -5.907 3.838 7.674", "H 3.602 7.690 6.505", "H -0.246 3.837 6.505", "H 1.794 3.838 7.675", "H 1.790 7.686 7.671", "H -0.251 7.690 6.503", "Si -0.013 7.782 18.691", "Si -0.018 9.714 20.053", "Si 1.904 5.881 21.416", "Si 1.898 7.813 22.777", "Si -3.873 7.832 24.138", "Si -3.881 9.762 25.501", "Si -1.952 5.916 26.853", "Si -1.962 7.844 28.206", "Si -0.044 4.034 29.607", "Si -3.862 3.933 18.690", "Si -3.868 5.863 20.052", "Si -1.945 2.033 21.415", "Si -1.951 3.964 22.777", "Si -3.879 11.680 24.138", "Si -0.039 2.061 25.500", "Si -1.962 9.783 26.868", "Si -5.809 4.029 28.219", "Si -0.053 7.864 29.581", "Si -3.863 7.783 18.691", "Si -3.869 9.713 20.053", "Si -1.945 5.882 21.415", "Si -1.948 7.813 22.776", "Si -0.025 3.979 24.136", "Si -0.026 5.909 25.498", "Si -5.811 5.938 26.853", "Si -5.822 7.861 28.226", "Si -3.893 4.038 29.592", "Si -3.863 11.632 18.691", "Si -0.019 2.014 20.053", "Si -1.945 9.732 21.414", "Si -5.802 3.963 22.776", "Si -0.027 7.831 24.140", "Si -0.036 9.763 25.503", "Si 1.895 5.932 26.866", "Si 1.885 7.862 28.231", "Si -3.885 7.851 29.561", "Si -0.013 3.933 18.691", "Si -0.018 5.863 20.053", "Si -5.794 5.881 21.414", "Si -5.798 7.810 22.776", "Si -3.879 3.981 24.138", "Si -3.880 5.912 25.497", "Si -1.965 2.080 26.867", "Si -1.963 4.007 28.234", "Si -7.730 4.063 29.582", "Si -0.074 5.963 30.977", "Si -5.809 5.954 32.386", "Si -5.715 7.978 33.646", "Si -4.049 4.268 35.199", "Si -4.846 6.176 36.252", "Si -0.060 9.800 30.923", "Si 1.938 5.972 32.202", "Si 1.932 7.872 33.556", "Si -3.887 8.126 35.202", "Si -4.007 10.049 36.628", "Si -3.904 5.959 30.976", "Si -2.010 2.144 32.298", "Si -2.076 4.052 33.697", "Si 3.773 7.971 35.030", "Si 0.517 2.289 36.159", "Si -3.860 9.801 30.863", "Si -2.006 6.007 32.382", "Si -2.006 7.971 33.735", "Si -0.022 4.233 34.836", "Si -0.457 5.997 36.410", "Si -0.037 2.130 30.993", "Si -1.987 9.803 32.275", "Si -5.826 3.963 33.707", "Si 0.028 7.691 34.874", "S 0.703 9.051 36.470", "Ti -2.755 6.660 37.656", "Ti -5.766 5.733 38.781", "Si 1.580 5.959 37.749", "Si -0.103 3.345 38.229", "Si -2.530 2.599 38.941", "Si -1.275 5.237 38.989", "Ti -4.849 2.816 39.976", "Ti -3.832 9.576 41.152", "Si -0.377 1.984 40.167", "Si 2.198 7.390 40.028", "Si -0.541 6.377 41.308", "Si 0.572 8.884 41.248", "Ti -2.873 6.661 42.417", "Si 1.657 5.990 42.454", "Si 0.350 3.525 42.442", "Ti -1.085 0.887 37.665", "Ti -0.022 7.792 38.721", "Si -4.018 4.250 37.685", "Si -2.188 9.144 38.052", "Si -4.474 8.107 38.890", "Si -3.221 11.148 38.949", "Ti 1.036 4.771 40.037", "Ti -1.894 3.815 41.222", "Si -2.191 7.799 40.164", "Si -3.518 5.476 40.038", "Si -6.330 4.479 41.283", "Si -5.172 6.909 41.255", "Ti -0.965 0.888 42.418", "Si -4.140 4.062 42.433", "Si -1.594 9.317 42.442", "Ti -1.882 3.642 36.480", "Ti -5.752 5.721 43.599", "Si -2.518 2.556 43.614", "Si -1.286 5.042 43.622", "Ti -4.796 2.847 44.780", "Ti -3.827 9.581 45.976", "Si -0.311 2.160 44.797", "Si 2.278 7.384 44.812", "Si -0.594 6.409 45.989", "Si 0.635 8.918 45.993", "Ti -2.867 6.708 47.174", "Ti -5.757 5.744 48.351", "Si 1.608 6.028 47.177", "Si 0.362 3.537 47.174", "Si -2.524 2.596 48.360", "Si -1.292 5.049 48.355", "Ti -4.797 2.879 49.554", "Ti -3.834 9.611 50.732", "Si -0.320 2.171 49.557", "Si 2.281 7.429 49.562", "Si -0.604 6.458 50.767", "Si 0.628 8.920 50.765", "Ti -2.873 6.745 51.897", "Ti -5.760 5.783 53.086", "Si 1.596 6.060 51.897", "Si 0.357 3.582 51.898", "Si -2.529 2.619 53.086", "Si -1.290 5.097 53.085", "Ti 0.027 7.659 43.591", "Si -4.433 8.313 43.616", "Si -3.226 10.816 43.618", "Ti 0.988 4.766 44.786", "Ti -1.902 3.809 45.986", "Si -2.232 7.932 44.800", "Si -3.490 5.454 44.800", "Si -6.372 4.488 45.987", "Si -5.134 6.985 45.988", "Ti -0.945 0.939 47.174", "Ti 0.019 7.670 48.348", "Si -4.168 4.103 47.174", "Si -1.568 9.310 47.179", "Si -4.448 8.367 48.360", "Si -3.218 10.827 48.355", "Ti 0.979 4.801 49.554", "Ti -1.908 3.839 50.732", "Si -2.244 7.949 49.557", "Si -3.493 5.506 49.561", "Si -6.378 4.533 50.769", "Si -5.147 6.994 50.766", "Ti -0.948 0.971 51.897", "Ti 0.014 7.708 53.086", "Si -4.179 4.135 51.897", "Si -1.568 9.356 51.898", "Si -4.454 8.393 53.086", "Si -3.215 10.872 53.085"]}, "notes_on_the_results": {"warnings": ["At the interface, the lowest site is a distorted one only at the higher density, and the lower density's values take an undistorted one."]}, "run_times": ["r²SCAN relaxation in our DFT code, 38 runs (205 to 206 atoms): 280 to 888 s each on 16 vCPUs (AMD EPYC).", "search of the dopant's sites with the learned potential PET-MAD (205 atoms): 797 s on 16 vCPUs (Intel Xeon).", "r²SCAN single point in our DFT code, 24 runs (2 to 206 atoms): 3 to 620 s each on 16 vCPUs (AMD EPYC, Intel Xeon).", "run in our DFT code that needed a larger machine, 4 runs (205 to 206 atoms): 529 to 683 s each on 16 vCPUs (AMD EPYC).", "r²SCAN single point in our DFT code, 9 runs (205 to 410 atoms): 261 to 580 s each on 32 vCPUs (AMD EPYC, Intel Xeon).", "HSE06 single point in our DFT code, 12 runs (205 atoms): 205 to 665 s each on 32 vCPUs (AMD EPYC).", "r²SCAN relaxation in our DFT code, 5 runs (410 atoms): 339 to 588 s each on 32 vCPUs (AMD EPYC).", "r²SCAN band edges of a bulk crystal in our DFT code, 2 runs (2 atoms): 5 s each on 16 vCPUs (AMD EPYC).", "HSE06 band edges of a bulk crystal in our DFT code (2 atoms): 7 s on 16 vCPUs (AMD EPYC)."]}